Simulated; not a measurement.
{"series": "the dangling bonds of one stack, in a stack of nitrided SiO₂ on strained Si₀.₇₅Ge₀.₂₅(110)", "what_changes": "its site", "about": "These values are gathered from the members' own records, and the series may have further members that aren't given here. A pair of members is compared in the methods that have both. The methods disagree on it if two put it in opposite orders, each by more than any stated margin, and it's otherwise too close to tell if one is within that margin. Signs are counted likewise. A percentage is null where the mean size is within the margin. Agreement between methods doesn't show that they're right.", "quantities": [{"quantity": "the level +1/0, in eV over the valence edge of Si₀.₇₅Ge₀.₂₅", "methods_and_checks": ["Plane-wave PAW DFT, with waves that fade out about a cutoff of 510 eV and end at 561, the one k-point (¼, ¼, ¼) and 0.01 eV of Gaussian smearing. The meta-GGA r²SCAN and the screened hybrid HSE06 each relaxed all the atoms, at a fixed lattice. Each cell is a periodic stack of 200 to 350 atoms or so, and a charge's images are corrected for in a model of layered dielectrics. Each charge has the lowest form that a search found near that site with the charge kept at the defect. Where a level lies outside the stack's gap, one of its charges is only metastable, and may lie several eV over a form that gives its carrier to the bands. A layer's band edges are calculated apart, in the same functional on a k-mesh, and lined up by the potential at its inner atoms. They are the bulk material's, and lack a thin layer's confinement, though a monolayer's are those of the lone sheet. A crystal's have r²SCAN's shift from spin–orbit coupling, which nothing else has, and a glass's lie in the tails of its bands. Against 10 measured levels of dangling bonds at Si and SiC under SiO₂, HSE06 was 0.58 eV off on average (28% of the gap). That failed our check, as it did no better between like cases than predicting no change. On Si its +1/0 levels were on average 0.31 eV too low (28%), and its 0/−1 levels 0.13 eV too high (12%). On SiC those of a C adatom over a second-layer C, which may not be the measured centre, were 2.01 eV too high (62%). Against 46 measured levels of main-group defects in bulk crystals, placed in the middle of such stacks' channels, HSE06 gave a value for 43, and was 0.13 eV off on average (7% of the gap). That missed our marks, but beat predicting no change between like cases. Against 24 measured levels of transition metals placed likewise, HSE06 was 0.18 eV off on average (13% of the gap). That passed our check. Against 9 measured levels in insulators, which are less surely assigned, HSE06 gave a value for 7, and was 0.54 eV off on average (8% of the insulator's calculated gap), mostly too low. That missed our marks, but beat predicting no change between like cases. Against 36 measured valence offsets at insulators, HSE06 was 0.73 eV off on average (36% of their size), mostly too low. That missed our marks, but beat predicting no change between like cases. HSE06's isotropic hyperfine couplings were a median of 22% from 9 measured ones. That missed our marks, but beat predicting no change between like cases."], "members": [{"member": "a dangling bond on N, backed by two Si, 0.2 Å into the Si₀.₇₅Ge₀.₂₅ from interface 2, strained Si₀.₇₅Ge₀.₂₅(110) under nitrided SiO₂ (at H131)", "note": "In HSE06's charge +1 and 0 every held start rebonded, so that the defect left the site at which it was made, or spread into the glass. A level to a charge that stayed includes that rearrangement, which needn't be undone when the carrier returns.", "HSE06": 0.35, "HISS": 0.42, "TASK": 0.18, "r²SCAN": 0.13}, {"member": "a dangling bond on Si, backed by three O, 6.1 Å into the amorphous SiO₂ from interface 1, strained Si₀.₇₅Ge₀.₂₅(110) under nitrided SiO₂ (at H133)", "note": "In r²SCAN the search found a lower electronic state for charge −1, whose energy is given without a relaxation of its own. In charge +1 the atoms ended in different forms in HSE06 and r²SCAN, so part of their difference is one of structure.", "HSE06": 0.09, "HISS": 0.3, "TASK": -0.26, "r²SCAN": -0.17}, {"member": "a dangling bond on Si, backed by two Si and one Ge, 0.7 Å into the Si₀.₇₅Ge₀.₂₅ from interface 1, strained Si₀.₇₅Ge₀.₂₅(110) under nitrided SiO₂ (at H121)", "HSE06": -0.11, "HISS": -0.05, "TASK": -0.39, "r²SCAN": -0.28}, {"member": "a dangling bond on Si, backed by two Si and one Ge, 1.0 Å into the Si₀.₇₅Ge₀.₂₅ from interface 2, strained Si₀.₇₅Ge₀.₂₅(110) under nitrided SiO₂ (at H122)", "HSE06": -0.13, "HISS": -0.09, "TASK": -0.4, "r²SCAN": -0.29}], "agreement": {"margin": 0.05, "HISS against HSE06": {"on_each_member's_sign": {"agree": 3, "disagree": 0, "too_close_to_tell": 1}, "on_each_pair's_order": {"agree": 5, "disagree": 0, "too_close_to_tell": 1}, "mean_difference": 0.095, "mean_absolute_difference_as_percent_of_the_mean_size": 55.9, "mean_absolute_difference_in_changes_between_members_as_percent_of_their_mean_size": 31.7}, "TASK against HSE06": {"on_each_member's_sign": {"agree": 3, "disagree": 1}, "on_each_pair's_order": {"agree": 5, "disagree": 0, "too_close_to_tell": 1}, "mean_difference": -0.268, "mean_absolute_difference_as_percent_of_the_mean_size": 157.4, "mean_absolute_difference_in_changes_between_members_as_percent_of_their_mean_size": 33.5}, "r²SCAN against HSE06": {"on_each_member's_sign": {"agree": 3, "disagree": 1}, "on_each_pair's_order": {"agree": 5, "disagree": 0, "too_close_to_tell": 1}, "mean_difference": -0.203, "mean_absolute_difference_as_percent_of_the_mean_size": 119.1, "mean_absolute_difference_in_changes_between_members_as_percent_of_their_mean_size": 21.3}}}, {"quantity": "the level 0/−1, in eV over the valence edge of Si₀.₇₅Ge₀.₂₅", "methods_and_checks": ["Plane-wave PAW DFT, with waves that fade out about a cutoff of 510 eV and end at 561, the one k-point (¼, ¼, ¼) and 0.01 eV of Gaussian smearing. The meta-GGA r²SCAN and the screened hybrid HSE06 each relaxed all the atoms, at a fixed lattice. Each cell is a periodic stack of 200 to 350 atoms or so, and a charge's images are corrected for in a model of layered dielectrics. Each charge has the lowest form that a search found near that site with the charge kept at the defect. Where a level lies outside the stack's gap, one of its charges is only metastable, and may lie several eV over a form that gives its carrier to the bands. A layer's band edges are calculated apart, in the same functional on a k-mesh, and lined up by the potential at its inner atoms. They are the bulk material's, and lack a thin layer's confinement, though a monolayer's are those of the lone sheet. A crystal's have r²SCAN's shift from spin–orbit coupling, which nothing else has, and a glass's lie in the tails of its bands. Against 10 measured levels of dangling bonds at Si and SiC under SiO₂, HSE06 was 0.58 eV off on average (28% of the gap). That failed our check, as it did no better between like cases than predicting no change. On Si its +1/0 levels were on average 0.31 eV too low (28%), and its 0/−1 levels 0.13 eV too high (12%). On SiC those of a C adatom over a second-layer C, which may not be the measured centre, were 2.01 eV too high (62%). Against 46 measured levels of main-group defects in bulk crystals, placed in the middle of such stacks' channels, HSE06 gave a value for 43, and was 0.13 eV off on average (7% of the gap). That missed our marks, but beat predicting no change between like cases. Against 24 measured levels of transition metals placed likewise, HSE06 was 0.18 eV off on average (13% of the gap). That passed our check. Against 9 measured levels in insulators, which are less surely assigned, HSE06 gave a value for 7, and was 0.54 eV off on average (8% of the insulator's calculated gap), mostly too low. That missed our marks, but beat predicting no change between like cases. Against 36 measured valence offsets at insulators, HSE06 was 0.73 eV off on average (36% of their size), mostly too low. That missed our marks, but beat predicting no change between like cases. HSE06's isotropic hyperfine couplings were a median of 22% from 9 measured ones. That missed our marks, but beat predicting no change between like cases."], "members": [{"member": "a dangling bond on N, backed by two Si, 0.2 Å into the Si₀.₇₅Ge₀.₂₅ from interface 2, strained Si₀.₇₅Ge₀.₂₅(110) under nitrided SiO₂ (at H131)", "note": "In HSE06's charge +1 and 0 every held start rebonded, so that the defect left the site at which it was made, or spread into the glass. A level to a charge that stayed includes that rearrangement, which needn't be undone when the carrier returns.", "HSE06": 1.11, "HISS": 1.38, "TASK": 0.86, "r²SCAN": 0.86}, {"member": "a dangling bond on Si, backed by three O, 6.1 Å into the amorphous SiO₂ from interface 1, strained Si₀.₇₅Ge₀.₂₅(110) under nitrided SiO₂ (at H133)", "note": "In r²SCAN the search found a lower electronic state for charge −1, whose energy is given without a relaxation of its own. In charge +1 the atoms ended in different forms in HSE06 and r²SCAN, so part of their difference is one of structure.", "HSE06": 1.84, "HISS": 2.26, "TASK": 1.81, "r²SCAN": 1.38}, {"member": "a dangling bond on Si, backed by two Si and one Ge, 0.7 Å into the Si₀.₇₅Ge₀.₂₅ from interface 1, strained Si₀.₇₅Ge₀.₂₅(110) under nitrided SiO₂ (at H121)", "HSE06": 0.68, "HISS": 1.01, "TASK": 0.47, "r²SCAN": 0.45}, {"member": "a dangling bond on Si, backed by two Si and one Ge, 1.0 Å into the Si₀.₇₅Ge₀.₂₅ from interface 2, strained Si₀.₇₅Ge₀.₂₅(110) under nitrided SiO₂ (at H122)", "HSE06": 0.65, "HISS": 0.97, "TASK": 0.42, "r²SCAN": 0.43}], "agreement": {"margin": 0.05, "HISS against HSE06": {"on_each_member's_sign": {"agree": 4, "disagree": 0}, "on_each_pair's_order": {"agree": 5, "disagree": 0, "too_close_to_tell": 1}, "mean_difference": 0.335, "mean_absolute_difference_as_percent_of_the_mean_size": 31.3, "mean_absolute_difference_in_changes_between_members_as_percent_of_their_mean_size": 11.5}, "TASK against HSE06": {"on_each_member's_sign": {"agree": 4, "disagree": 0}, "on_each_pair's_order": {"agree": 5, "disagree": 0, "too_close_to_tell": 1}, "mean_difference": -0.18, "mean_absolute_difference_as_percent_of_the_mean_size": 16.8, "mean_absolute_difference_in_changes_between_members_as_percent_of_their_mean_size": 17.0}, "r²SCAN against HSE06": {"on_each_member's_sign": {"agree": 4, "disagree": 0}, "on_each_pair's_order": {"agree": 5, "disagree": 0, "too_close_to_tell": 1}, "mean_difference": -0.29, "mean_absolute_difference_as_percent_of_the_mean_size": 27.1, "mean_absolute_difference_in_changes_between_members_as_percent_of_their_mean_size": 18.5}}}, {"quantity": "the formation energy of charge +1, in eV, from the site with its H, with atoms exchanged with their elements and the Fermi level at the valence edge of Si₀.₇₅Ge₀.₂₅", "methods_and_checks": ["Plane-wave PAW DFT, with waves that fade out about a cutoff of 510 eV and end at 561, the one k-point (¼, ¼, ¼) and 0.01 eV of Gaussian smearing. The meta-GGA r²SCAN and the screened hybrid HSE06 each relaxed all the atoms, at a fixed lattice. Each cell is a periodic stack of 200 to 350 atoms or so, and a charge's images are corrected for in a model of layered dielectrics. Each charge has the lowest form that a search found near that site with the charge kept at the defect. Where a level lies outside the stack's gap, one of its charges is only metastable, and may lie several eV over a form that gives its carrier to the bands. A layer's band edges are calculated apart, in the same functional on a k-mesh, and lined up by the potential at its inner atoms. They are the bulk material's, and lack a thin layer's confinement, though a monolayer's are those of the lone sheet. A crystal's have r²SCAN's shift from spin–orbit coupling, which nothing else has, and a glass's lie in the tails of its bands. Against 10 measured levels of dangling bonds at Si and SiC under SiO₂, HSE06 was 0.58 eV off on average (28% of the gap). That failed our check, as it did no better between like cases than predicting no change. On Si its +1/0 levels were on average 0.31 eV too low (28%), and its 0/−1 levels 0.13 eV too high (12%). On SiC those of a C adatom over a second-layer C, which may not be the measured centre, were 2.01 eV too high (62%). Against 46 measured levels of main-group defects in bulk crystals, placed in the middle of such stacks' channels, HSE06 gave a value for 43, and was 0.13 eV off on average (7% of the gap). That missed our marks, but beat predicting no change between like cases. Against 24 measured levels of transition metals placed likewise, HSE06 was 0.18 eV off on average (13% of the gap). That passed our check. Against 9 measured levels in insulators, which are less surely assigned, HSE06 gave a value for 7, and was 0.54 eV off on average (8% of the insulator's calculated gap), mostly too low. That missed our marks, but beat predicting no change between like cases. Against 36 measured valence offsets at insulators, HSE06 was 0.73 eV off on average (36% of their size), mostly too low. That missed our marks, but beat predicting no change between like cases. HSE06's isotropic hyperfine couplings were a median of 22% from 9 measured ones. That missed our marks, but beat predicting no change between like cases."], "members": [{"member": "a dangling bond on N, backed by two Si, 0.2 Å into the Si₀.₇₅Ge₀.₂₅ from interface 2, strained Si₀.₇₅Ge₀.₂₅(110) under nitrided SiO₂ (at H131)", "note": "In HSE06's charge +1 and 0 every held start rebonded, so that the defect left the site at which it was made, or spread into the glass. A level to a charge that stayed includes that rearrangement, which needn't be undone when the carrier returns.", "HSE06": 0.82, "HISS": 0.83, "r²SCAN": 0.91}, {"member": "a dangling bond on Si, backed by three O, 6.1 Å into the amorphous SiO₂ from interface 1, strained Si₀.₇₅Ge₀.₂₅(110) under nitrided SiO₂ (at H133)", "note": "In r²SCAN the search found a lower electronic state for charge −1, whose energy is given without a relaxation of its own. In charge +1 the atoms ended in different forms in HSE06 and r²SCAN, so part of their difference is one of structure.", "HSE06": 1.85, "HISS": 1.73, "r²SCAN": 2.05}, {"member": "a dangling bond on Si, backed by two Si and one Ge, 0.7 Å into the Si₀.₇₅Ge₀.₂₅ from interface 1, strained Si₀.₇₅Ge₀.₂₅(110) under nitrided SiO₂ (at H121)", "HSE06": 1.27, "HISS": 1.28, "r²SCAN": 1.38}, {"member": "a dangling bond on Si, backed by two Si and one Ge, 1.0 Å into the Si₀.₇₅Ge₀.₂₅ from interface 2, strained Si₀.₇₅Ge₀.₂₅(110) under nitrided SiO₂ (at H122)", "HSE06": 1.29, "HISS": 1.31, "r²SCAN": 1.38}], "agreement": {"margin": 0.05, "all methods": {"on_each_member's_sign": {"agree": 4, "disagree": 0}, "on_each_pair's_order": {"agree": 5, "disagree": 0, "too_close_to_tell": 1}}, "HISS against HSE06": {"on_each_member's_sign": {"agree": 4, "disagree": 0}, "on_each_pair's_order": {"agree": 5, "disagree": 0, "too_close_to_tell": 1}, "mean_difference": -0.02, "mean_absolute_difference_as_percent_of_the_mean_size": 3.1, "mean_absolute_difference_in_changes_between_members_as_percent_of_their_mean_size": 13.5}, "r²SCAN against HSE06": {"on_each_member's_sign": {"agree": 4, "disagree": 0}, "on_each_pair's_order": {"agree": 5, "disagree": 0, "too_close_to_tell": 1}, "mean_difference": 0.122, "mean_absolute_difference_as_percent_of_the_mean_size": 9.4, "mean_absolute_difference_in_changes_between_members_as_percent_of_their_mean_size": 11.3}}}, {"quantity": "the formation energy of charge 0, in eV, from the site with its H, with atoms exchanged with their elements", "methods_and_checks": ["Plane-wave PAW DFT, with waves that fade out about a cutoff of 510 eV and end at 561, the one k-point (¼, ¼, ¼) and 0.01 eV of Gaussian smearing. The meta-GGA r²SCAN and the screened hybrid HSE06 each relaxed all the atoms, at a fixed lattice. Each cell is a periodic stack of 200 to 350 atoms or so, and a charge's images are corrected for in a model of layered dielectrics. Each charge has the lowest form that a search found near that site with the charge kept at the defect. Where a level lies outside the stack's gap, one of its charges is only metastable, and may lie several eV over a form that gives its carrier to the bands. A layer's band edges are calculated apart, in the same functional on a k-mesh, and lined up by the potential at its inner atoms. They are the bulk material's, and lack a thin layer's confinement, though a monolayer's are those of the lone sheet. A crystal's have r²SCAN's shift from spin–orbit coupling, which nothing else has, and a glass's lie in the tails of its bands. Against 10 measured levels of dangling bonds at Si and SiC under SiO₂, HSE06 was 0.58 eV off on average (28% of the gap). That failed our check, as it did no better between like cases than predicting no change. On Si its +1/0 levels were on average 0.31 eV too low (28%), and its 0/−1 levels 0.13 eV too high (12%). On SiC those of a C adatom over a second-layer C, which may not be the measured centre, were 2.01 eV too high (62%). Against 46 measured levels of main-group defects in bulk crystals, placed in the middle of such stacks' channels, HSE06 gave a value for 43, and was 0.13 eV off on average (7% of the gap). That missed our marks, but beat predicting no change between like cases. Against 24 measured levels of transition metals placed likewise, HSE06 was 0.18 eV off on average (13% of the gap). That passed our check. Against 9 measured levels in insulators, which are less surely assigned, HSE06 gave a value for 7, and was 0.54 eV off on average (8% of the insulator's calculated gap), mostly too low. That missed our marks, but beat predicting no change between like cases. Against 36 measured valence offsets at insulators, HSE06 was 0.73 eV off on average (36% of their size), mostly too low. That missed our marks, but beat predicting no change between like cases. HSE06's isotropic hyperfine couplings were a median of 22% from 9 measured ones. That missed our marks, but beat predicting no change between like cases."], "members": [{"member": "a dangling bond on N, backed by two Si, 0.2 Å into the Si₀.₇₅Ge₀.₂₅ from interface 2, strained Si₀.₇₅Ge₀.₂₅(110) under nitrided SiO₂ (at H131)", "note": "In HSE06's charge +1 and 0 every held start rebonded, so that the defect left the site at which it was made, or spread into the glass. A level to a charge that stayed includes that rearrangement, which needn't be undone when the carrier returns.", "HSE06": 1.17, "HISS": 1.25, "r²SCAN": 1.04}, {"member": "a dangling bond on Si, backed by three O, 6.1 Å into the amorphous SiO₂ from interface 1, strained Si₀.₇₅Ge₀.₂₅(110) under nitrided SiO₂ (at H133)", "note": "In r²SCAN the search found a lower electronic state for charge −1, whose energy is given without a relaxation of its own. In charge +1 the atoms ended in different forms in HSE06 and r²SCAN, so part of their difference is one of structure.", "HSE06": 1.94, "HISS": 2.02, "r²SCAN": 1.88}, {"member": "a dangling bond on Si, backed by two Si and one Ge, 0.7 Å into the Si₀.₇₅Ge₀.₂₅ from interface 1, strained Si₀.₇₅Ge₀.₂₅(110) under nitrided SiO₂ (at H121)", "HSE06": 1.16, "HISS": 1.23, "r²SCAN": 1.1}, {"member": "a dangling bond on Si, backed by two Si and one Ge, 1.0 Å into the Si₀.₇₅Ge₀.₂₅ from interface 2, strained Si₀.₇₅Ge₀.₂₅(110) under nitrided SiO₂ (at H122)", "HSE06": 1.16, "HISS": 1.23, "r²SCAN": 1.1}], "agreement": {"margin": 0.05, "all methods": {"on_each_member's_sign": {"agree": 4, "disagree": 0}, "on_each_pair's_order": {"agree": 3, "disagree": 0, "too_close_to_tell": 3}}, "HISS against HSE06": {"on_each_member's_sign": {"agree": 4, "disagree": 0}, "on_each_pair's_order": {"agree": 3, "disagree": 0, "too_close_to_tell": 3}, "mean_difference": 0.075, "mean_absolute_difference_as_percent_of_the_mean_size": 5.5, "mean_absolute_difference_in_changes_between_members_as_percent_of_their_mean_size": 1.7}, "r²SCAN against HSE06": {"on_each_member's_sign": {"agree": 4, "disagree": 0}, "on_each_pair's_order": {"agree": 3, "disagree": 0, "too_close_to_tell": 3}, "mean_difference": -0.0775, "mean_absolute_difference_as_percent_of_the_mean_size": 5.7, "mean_absolute_difference_in_changes_between_members_as_percent_of_their_mean_size": 8.9}}}, {"quantity": "the formation energy of charge −1, in eV, from the site with its H, with atoms exchanged with their elements and the Fermi level at the valence edge of Si₀.₇₅Ge₀.₂₅", "methods_and_checks": ["Plane-wave PAW DFT, with waves that fade out about a cutoff of 510 eV and end at 561, the one k-point (¼, ¼, ¼) and 0.01 eV of Gaussian smearing. The meta-GGA r²SCAN and the screened hybrid HSE06 each relaxed all the atoms, at a fixed lattice. Each cell is a periodic stack of 200 to 350 atoms or so, and a charge's images are corrected for in a model of layered dielectrics. Each charge has the lowest form that a search found near that site with the charge kept at the defect. Where a level lies outside the stack's gap, one of its charges is only metastable, and may lie several eV over a form that gives its carrier to the bands. A layer's band edges are calculated apart, in the same functional on a k-mesh, and lined up by the potential at its inner atoms. They are the bulk material's, and lack a thin layer's confinement, though a monolayer's are those of the lone sheet. A crystal's have r²SCAN's shift from spin–orbit coupling, which nothing else has, and a glass's lie in the tails of its bands. Against 10 measured levels of dangling bonds at Si and SiC under SiO₂, HSE06 was 0.58 eV off on average (28% of the gap). That failed our check, as it did no better between like cases than predicting no change. On Si its +1/0 levels were on average 0.31 eV too low (28%), and its 0/−1 levels 0.13 eV too high (12%). On SiC those of a C adatom over a second-layer C, which may not be the measured centre, were 2.01 eV too high (62%). Against 46 measured levels of main-group defects in bulk crystals, placed in the middle of such stacks' channels, HSE06 gave a value for 43, and was 0.13 eV off on average (7% of the gap). That missed our marks, but beat predicting no change between like cases. Against 24 measured levels of transition metals placed likewise, HSE06 was 0.18 eV off on average (13% of the gap). That passed our check. Against 9 measured levels in insulators, which are less surely assigned, HSE06 gave a value for 7, and was 0.54 eV off on average (8% of the insulator's calculated gap), mostly too low. That missed our marks, but beat predicting no change between like cases. Against 36 measured valence offsets at insulators, HSE06 was 0.73 eV off on average (36% of their size), mostly too low. That missed our marks, but beat predicting no change between like cases. HSE06's isotropic hyperfine couplings were a median of 22% from 9 measured ones. That missed our marks, but beat predicting no change between like cases."], "members": [{"member": "a dangling bond on N, backed by two Si, 0.2 Å into the Si₀.₇₅Ge₀.₂₅ from interface 2, strained Si₀.₇₅Ge₀.₂₅(110) under nitrided SiO₂ (at H131)", "note": "In HSE06's charge +1 and 0 every held start rebonded, so that the defect left the site at which it was made, or spread into the glass. A level to a charge that stayed includes that rearrangement, which needn't be undone when the carrier returns.", "HSE06": 2.28, "HISS": 2.63, "r²SCAN": 1.9}, {"member": "a dangling bond on Si, backed by three O, 6.1 Å into the amorphous SiO₂ from interface 1, strained Si₀.₇₅Ge₀.₂₅(110) under nitrided SiO₂ (at H133)", "note": "In r²SCAN the search found a lower electronic state for charge −1, whose energy is given without a relaxation of its own. In charge +1 the atoms ended in different forms in HSE06 and r²SCAN, so part of their difference is one of structure.", "HSE06": 3.78, "HISS": 4.28, "r²SCAN": 3.26}, {"member": "a dangling bond on Si, backed by two Si and one Ge, 0.7 Å into the Si₀.₇₅Ge₀.₂₅ from interface 1, strained Si₀.₇₅Ge₀.₂₅(110) under nitrided SiO₂ (at H121)", "HSE06": 1.84, "HISS": 2.24, "r²SCAN": 1.55}, {"member": "a dangling bond on Si, backed by two Si and one Ge, 1.0 Å into the Si₀.₇₅Ge₀.₂₅ from interface 2, strained Si₀.₇₅Ge₀.₂₅(110) under nitrided SiO₂ (at H122)", "HSE06": 1.81, "HISS": 2.19, "r²SCAN": 1.53}], "agreement": {"margin": 0.05, "all methods": {"on_each_member's_sign": {"agree": 4, "disagree": 0}, "on_each_pair's_order": {"agree": 5, "disagree": 0, "too_close_to_tell": 1}}, "HISS against HSE06": {"on_each_member's_sign": {"agree": 4, "disagree": 0}, "on_each_pair's_order": {"agree": 5, "disagree": 0, "too_close_to_tell": 1}, "mean_difference": 0.408, "mean_absolute_difference_as_percent_of_the_mean_size": 16.8, "mean_absolute_difference_in_changes_between_members_as_percent_of_their_mean_size": 7.4}, "r²SCAN against HSE06": {"on_each_member's_sign": {"agree": 4, "disagree": 0}, "on_each_pair's_order": {"agree": 5, "disagree": 0, "too_close_to_tell": 1}, "mean_difference": -0.367, "mean_absolute_difference_as_percent_of_the_mean_size": 15.1, "mean_absolute_difference_in_changes_between_members_as_percent_of_their_mean_size": 12.8}}}]}